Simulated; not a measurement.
{"material": "amorphous Al₀.₅Si₀.₅O₁.₀₇N₀.₄₆ on GaN", "family": "amorphous insulators on GaN and silicon carbide", "design": {"channel": "GaN", "host": "Al", "guest": "Si", "share": 0.5, "nitrogen": 0.3}, "what": "one periodic stack of amorphous Al₀.₅Si₀.₅O₁.₀₇N₀.₄₆ and GaN(0001), with two interfaces", "formula": "Al26Ga120H18N146O61Si26", "method": "Quenched from the melt with the learned potential PET-MAD, and partly relaxed in r²SCAN with the channel's inner planes held. The barriers use this stack's line-up, HSE06 edges for the channel, and dielectric-dependent PBE0 edges for the vibrating glass. The channel is two mirrored halves, whose backs are capped with hydrogen and face each other across a gap.", "check_against_measurements": {"summary": "Barriers for holes were compared with 18 photoemission values from three groups, mostly of simple oxides on GaN. A change of insulator within one group's values was 0.63 eV off, against 1.03 eV for predicting no change, but among the metal oxides alone it was hardly better than predicting no change. Barriers for electrons failed the same check (1.6 eV off, no better than no change), and oxynitrides, the interface's own dipole and the other properties are unchecked.", "properties": {"barrier for holes": {"bar": "missed, with an error in a change of 0.63 eV, where 0.5 was allowed and predicting no change gives 1.03", "least_change_taken_as_resolved": "0.65 eV"}}, "failed": {"barrier for electrons": "an error in a change of 1.63 eV, against a bar of 0.50 and 1.60 for predicting no change"}}, "known_limit": "Against 12 measured cases on GaN and SiC, ten of this method's conduction edges were within about 0.8 eV, as often high as low. MgO's was about 3 eV too low, and that of an oxide of Al and Ti 1.5 eV too high. So a change in the barrier for electrons between insulators was no better than predicting none.", "caveats": ["By our own rule, a cell is partly crystallised if its cations' strongest Bragg peak is over half a perfect crystal's. Glassy ones have 0.15 to 0.4 of it, and some lie between.", "The hybrid's gaps of these glasses can miss those of real films by about 2 eV either way. Silica's is 9.9 eV against a measured 8.9 (Afanas'ev and Stesmans, 2000), and MgO's barriers on GaN are 2.3 eV for holes and 0.1 for electrons, against a measured 1.2 and 2.8 (Supardan and colleagues, 2019)."], "against_photoemission": "This very pair wasn't compared. In the check's Al₂O₃ on GaN, the insulator's conduction edge over the channel's valence edge is 0.13 eV above the median of 3 series of measurements (whose values span 0.8 eV), and the barrier for holes is within 0.1 eV of the median of 2 series of measurements (whose values span 0.8 eV). In the check's Al₀.₆₄Ti₀.₃₆O₁.₆₈ on GaN, the insulator's conduction edge over the channel's valence edge is 1.55 eV above one group's measured value, and the barrier for holes is 0.66 eV above one group's measured value. In the check's SiO₂ on GaN, the barrier for holes is within 0.1 eV of the median of 2 series of measurements (whose values span 1.2 eV). Nitrogen moves the valence edge, and this design may miss by another amount.", "quench_ps": 13.8, "partly_crystallised": false, "strongest_bragg_peak_of_the_cations": 0.436, "barriers_ev": {"electrons": 2.351, "holes": 0.909}, "r2scan_gap_at_one_k_point_ev": 1.275, "largest_force_left_ev_angstrom": 0.088, "structure_from_learned_potential": {"lattice_angstrom": [[9.567, 5.524, 0.0], [-9.567, 5.524, 0.0], [0.0, 0.0, 47.152]], "sites_fractional": [["Ga", 0.0011, 0.4961, 0.5957], ["Ga", 0.1649, 0.8374, 0.5945], ["Ga", 0.9965, 0.9953, 0.5919], ["Ga", 0.1731, 0.3353, 0.5943], ["Ga", 0.3338, 0.6769, 0.5979], ["Ga", 0.3396, 0.1698, 0.5981], ["Ga", 0.4962, 0.4995, 0.5969], ["Ga", 0.6679, 0.833, 0.5952], ["Ga", 0.5055, 0.9996, 0.5953], ["Ga", 0.6646, 0.3322, 0.5925], ["Ga", 0.8351, 0.6608, 0.5921], ["Ga", 0.8329, 0.1631, 0.5923], ["N", 0.1636, 0.6686, 0.5829], ["N", 0.336, 0.0006, 0.583], ["N", 0.169, 0.1637, 0.5828], ["N", 0.3335, 0.5088, 0.5825], ["N", 0.5006, 0.8311, 0.5814], ["N", 0.4963, 0.3334, 0.5804], ["N", 0.6666, 0.6641, 0.5824], ["N", 0.8325, 0.9976, 0.5795], ["N", 0.6677, 0.1656, 0.5809], ["N", 0.8365, 0.4941, 0.5804], ["N", 0.0014, 0.8331, 0.5793], ["N", 0.0024, 0.3313, 0.5812], ["Ga", 0.1666, 0.6668, 0.5406], ["Ga", 0.334, 0.0009, 0.5408], ["Ga", 0.1681, 0.1666, 0.5404], ["Ga", 0.3343, 0.5023, 0.5408], ["Ga", 0.4996, 0.8324, 0.5403], ["Ga", 0.4987, 0.3334, 0.5399], ["Ga", 0.6657, 0.666, 0.5404], ["Ga", 0.8327, 0.9992, 0.5389], ["Ga", 0.6663, 0.1661, 0.5395], ["Ga", 0.8342, 0.4989, 0.5394], ["Ga", 0.0007, 0.8333, 0.5388], ["Ga", 0.0006, 0.3335, 0.5399], ["N", 0.0, 0.5, 0.5264], ["N", 0.1667, 0.8333, 0.5264], ["N", 0.0, 0.0, 0.5264], ["N", 0.1667, 0.3333, 0.5264], ["N", 0.3333, 0.6667, 0.5264], ["N", 0.3333, 0.1667, 0.5264], ["N", 0.5, 0.5, 0.5264], ["N", 0.6667, 0.8333, 0.5264], ["N", 0.5, 0.0, 0.5264], ["N", 0.6667, 0.3333, 0.5264], ["N", 0.8333, 0.6667, 0.5264], ["N", 0.8333, 0.1667, 0.5264], ["Ga", 0.0, 0.5, 0.4849], ["Ga", 0.1667, 0.8333, 0.4849], ["Ga", 0.0, 0.0, 0.4849], ["Ga", 0.1667, 0.3333, 0.4849], ["Ga", 0.3333, 0.6667, 0.4849], ["Ga", 0.3333, 0.1667, 0.4849], ["Ga", 0.5, 0.5, 0.4849], ["Ga", 0.6667, 0.8333, 0.4849], ["Ga", 0.5, 0.0, 0.4849], ["Ga", 0.6667, 0.3333, 0.4849], ["Ga", 0.8333, 0.6667, 0.4849], ["Ga", 0.8333, 0.1667, 0.4849], ["N", 0.1667, 0.6667, 0.4713], ["N", 0.3333, 1.0, 0.4713], ["N", 0.1667, 0.1667, 0.4713], ["N", 0.3333, 0.5, 0.4713], ["N", 0.5, 0.8333, 0.4713], ["N", 0.5, 0.3333, 0.4713], ["N", 0.6667, 0.6667, 0.4713], ["N", 0.8333, 1.0, 0.4713], ["N", 0.6667, 0.1667, 0.4713], ["N", 0.8333, 0.5, 0.4713], ["N", 0.0, 0.8333, 0.4713], ["N", 1.0, 0.3333, 0.4713], ["Ga", 0.1667, 0.6667, 0.4298], ["Ga", 0.3333, 1.0, 0.4298], ["Ga", 0.1667, 0.1667, 0.4298], ["Ga", 0.3333, 0.5, 0.4298], ["Ga", 0.5, 0.8333, 0.4298], ["Ga", 0.5, 0.3333, 0.4298], ["Ga", 0.6667, 0.6667, 0.4298], ["Ga", 0.8333, 1.0, 0.4298], ["Ga", 0.6667, 0.1667, 0.4298], ["Ga", 0.8333, 0.5, 0.4298], ["Ga", 0.0, 0.8333, 0.4298], ["Ga", 1.0, 0.3333, 0.4298], ["N", 0.0, 0.5, 0.4162], ["N", 0.1667, 0.8333, 0.4162], ["N", 0.0, 0.0, 0.4162], ["N", 0.1667, 0.3333, 0.4162], ["N", 0.3333, 0.6667, 0.4162], ["N", 0.3333, 0.1667, 0.4162], ["N", 0.5, 0.5, 0.4162], ["N", 0.6667, 0.8333, 0.4162], ["N", 0.5, 0.0, 0.4162], ["N", 0.6667, 0.3333, 0.4162], ["N", 0.8333, 0.6667, 0.4162], ["N", 0.8333, 0.1667, 0.4162], ["Ga", 0.0, 0.5, 0.3747], ["Ga", 0.1667, 0.8333, 0.3747], ["Ga", 0.0, 0.0, 0.3747], ["Ga", 0.1667, 0.3333, 0.3747], ["Ga", 0.3333, 0.6667, 0.3747], ["Ga", 0.3333, 0.1667, 0.3747], ["Ga", 0.5, 0.5, 0.3747], ["Ga", 0.6667, 0.8333, 0.3747], ["Ga", 0.5, 0.0, 0.3747], ["Ga", 0.6667, 0.3333, 0.3747], ["Ga", 0.8333, 0.6667, 0.3747], ["Ga", 0.8333, 0.1667, 0.3747], ["N", 0.1667, 0.6667, 0.3611], ["N", 0.3333, 1.0, 0.3611], ["N", 0.1667, 0.1667, 0.3611], ["N", 0.3333, 0.5, 0.3611], ["N", 0.5, 0.8333, 0.3611], ["N", 0.5, 0.3333, 0.3611], ["N", 0.6667, 0.6667, 0.3611], ["N", 0.8333, 1.0, 0.3611], ["N", 0.6667, 0.1667, 0.3611], ["N", 0.8333, 0.5, 0.3611], ["N", 0.0, 0.8333, 0.3611], ["N", 1.0, 0.3333, 0.3611], ["H", 0.3333, 1.0, 0.3395], ["H", 0.1667, 0.1667, 0.3395], ["H", 0.3333, 0.5, 0.3395], ["H", 0.5, 0.8333, 0.3395], ["H", 0.6667, 0.6667, 0.3395], ["H", 0.6667, 0.1667, 0.3395], ["H", 0.8333, 0.5, 0.3395], ["H", 0.0, 0.8333, 0.3395], ["H", 1.0, 0.3333, 0.3395], ["Ga", 0.9853, 0.4892, 0.9988], ["Ga", 0.1781, 0.839, 0.9997], ["Ga", 0.0092, 0.0019, 0.0023], ["Ga", 0.1605, 0.3236, 0.0008], ["Ga", 0.3163, 0.6532, 0.9953], ["Ga", 0.3458, 0.1671, 0.0011], ["Ga", 0.4952, 0.5016, 0.0025], ["Ga", 0.6684, 0.852, 0.0004], ["Ga", 0.5179, 0.0016, 0.0002], ["Ga", 0.6813, 0.3493, 0.9989], ["Ga", 0.838, 0.6773, 0.0014], ["Ga", 0.8215, 0.1536, 0.0003], ["N", 0.158, 0.6596, 0.011], ["N", 0.3459, 0.001, 0.0145], ["N", 0.1764, 0.1664, 0.014], ["N", 0.3262, 0.4981, 0.0133], ["N", 0.4854, 0.8196, 0.0126], ["N", 0.5062, 0.3408, 0.0143], ["N", 0.6657, 0.6759, 0.0109], ["N", 0.8439, 0.0006, 0.016], ["N", 0.6688, 0.1781, 0.0141], ["N", 0.8346, 0.5129, 0.0155], ["N", 0.0098, 0.8357, 0.0141], ["N", 0.993, 0.3249, 0.0127], ["Ga", 0.1656, 0.6654, 0.0537], ["Ga", 0.3351, 0.0003, 0.0553], ["Ga", 0.1683, 0.1668, 0.0553], ["Ga", 0.332, 0.5006, 0.0549], ["Ga", 0.4964, 0.8305, 0.0545], ["Ga", 0.5012, 0.3337, 0.0552], ["Ga", 0.6671, 0.6684, 0.0547], ["Ga", 0.835, 0.0004, 0.0562], ["Ga", 0.6666, 0.1687, 0.0552], ["Ga", 0.8332, 0.501, 0.0557], ["Ga", 0.0019, 0.8335, 0.0554], ["Ga", 0.9986, 0.332, 0.0546], ["N", 0.0, 0.5, 0.0687], ["N", 0.1667, 0.8333, 0.0687], ["N", 0.0, 0.0, 0.0687], ["N", 0.1667, 0.3333, 0.0687], ["N", 0.3333, 0.6667, 0.0687], ["N", 0.3333, 0.1667, 0.0687], ["N", 0.5, 0.5, 0.0687], ["N", 0.6667, 0.8333, 0.0687], ["N", 0.5, 0.0, 0.0687], ["N", 0.6667, 0.3333, 0.0687], ["N", 0.8333, 0.6667, 0.0687], ["N", 0.8333, 0.1667, 0.0687], ["Ga", 0.0, 0.5, 0.1102], ["Ga", 0.1667, 0.8333, 0.1102], ["Ga", 0.0, 0.0, 0.1102], ["Ga", 0.1667, 0.3333, 0.1102], ["Ga", 0.3333, 0.6667, 0.1102], ["Ga", 0.3333, 0.1667, 0.1102], ["Ga", 0.5, 0.5, 0.1102], ["Ga", 0.6667, 0.8333, 0.1102], ["Ga", 0.5, 0.0, 0.1102], ["Ga", 0.6667, 0.3333, 0.1102], ["Ga", 0.8333, 0.6667, 0.1102], ["Ga", 0.8333, 0.1667, 0.1102], ["N", 0.1667, 0.6667, 0.1237], ["N", 0.3333, 1.0, 0.1237], ["N", 0.1667, 0.1667, 0.1237], ["N", 0.3333, 0.5, 0.1237], ["N", 0.5, 0.8333, 0.1237], ["N", 0.5, 0.3333, 0.1237], ["N", 0.6667, 0.6667, 0.1237], ["N", 0.8333, 1.0, 0.1237], ["N", 0.6667, 0.1667, 0.1237], ["N", 0.8333, 0.5, 0.1237], ["N", 0.0, 0.8333, 0.1237], ["N", 1.0, 0.3333, 0.1237], ["Ga", 0.1667, 0.6667, 0.1652], ["Ga", 0.3333, 1.0, 0.1652], ["Ga", 0.1667, 0.1667, 0.1652], ["Ga", 0.3333, 0.5, 0.1652], ["Ga", 0.5, 0.8333, 0.1652], ["Ga", 0.5, 0.3333, 0.1652], ["Ga", 0.6667, 0.6667, 0.1652], ["Ga", 0.8333, 1.0, 0.1652], ["Ga", 0.6667, 0.1667, 0.1652], ["Ga", 0.8333, 0.5, 0.1652], ["Ga", 0.0, 0.8333, 0.1652], ["Ga", 1.0, 0.3333, 0.1652], ["N", 0.0, 0.5, 0.1788], ["N", 0.1667, 0.8333, 0.1788], ["N", 0.0, 0.0, 0.1788], ["N", 0.1667, 0.3333, 0.1788], ["N", 0.3333, 0.6667, 0.1788], ["N", 0.3333, 0.1667, 0.1788], ["N", 0.5, 0.5, 0.1788], ["N", 0.6667, 0.8333, 0.1788], ["N", 0.5, 0.0, 0.1788], ["N", 0.6667, 0.3333, 0.1788], ["N", 0.8333, 0.6667, 0.1788], ["N", 0.8333, 0.1667, 0.1788], ["Ga", 0.0, 0.5, 0.2203], ["Ga", 0.1667, 0.8333, 0.2203], ["Ga", 0.0, 0.0, 0.2203], ["Ga", 0.1667, 0.3333, 0.2203], ["Ga", 0.3333, 0.6667, 0.2203], ["Ga", 0.3333, 0.1667, 0.2203], ["Ga", 0.5, 0.5, 0.2203], ["Ga", 0.6667, 0.8333, 0.2203], ["Ga", 0.5, 0.0, 0.2203], ["Ga", 0.6667, 0.3333, 0.2203], ["Ga", 0.8333, 0.6667, 0.2203], ["Ga", 0.8333, 0.1667, 0.2203], ["N", 0.1667, 0.6667, 0.2339], ["N", 0.3333, 1.0, 0.2339], ["N", 0.1667, 0.1667, 0.2339], ["N", 0.3333, 0.5, 0.2339], ["N", 0.5, 0.8333, 0.2339], ["N", 0.5, 0.3333, 0.2339], ["N", 0.6667, 0.6667, 0.2339], ["N", 0.8333, 1.0, 0.2339], ["N", 0.6667, 0.1667, 0.2339], ["N", 0.8333, 0.5, 0.2339], ["N", 0.0, 0.8333, 0.2339], ["N", 1.0, 0.3333, 0.2339], ["H", 0.3333, 1.0, 0.2555], ["H", 0.1667, 0.1667, 0.2555], ["H", 0.3333, 0.5, 0.2555], ["H", 0.5, 0.8333, 0.2555], ["H", 0.6667, 0.6667, 0.2555], ["H", 0.6667, 0.1667, 0.2555], ["H", 0.8333, 0.5, 0.2555], ["H", 0.0, 0.8333, 0.2555], ["H", 1.0, 0.3333, 0.2555], ["N", 0.9907, 0.8565, 0.9093], ["N", 0.7871, 0.9826, 0.6832], ["Al", 0.8429, 0.5291, 0.9445], ["N", 0.962, 0.2797, 0.6905], ["Si", 0.9262, 0.8547, 0.9433], ["Al", 0.0238, 0.9074, 0.7033], ["O", 0.1186, 0.3682, 0.8593], ["O", 0.6501, 0.3425, 0.6302], ["N", 0.6054, 0.1974, 0.8193], ["O", 0.2636, 0.0369, 0.9172], ["Al", 0.7269, 0.617, 0.6879], ["Al", 0.0615, 0.1758, 0.8597], ["Al", 0.8056, 0.2507, 0.7096], ["O", 0.8966, 0.6653, 0.6283], ["O", 0.4346, 0.4508, 0.9616], ["Al", 0.8269, 0.4937, 0.7449], ["O", 0.9649, 0.6053, 0.7675], ["Si", 0.1635, 0.6043, 0.9284], ["Si", 0.6513, 0.1961, 0.8531], ["Al", 0.1321, 0.0086, 0.8071], ["N", 0.9319, 0.6484, 0.8644], ["Si", 0.1513, 0.9944, 0.8923], ["O", 0.4961, 0.361, 0.9166], ["Al", 0.2683, 0.5003, 0.7563], ["Al", 0.4541, 0.0027, 0.7043], ["Al", 0.4533, 0.0354, 0.8042], ["N", 0.8076, 0.4925, 0.8143], ["Si", 0.9503, 0.1158, 0.6937], ["N", 0.6109, 0.19, 0.7127], ["O", 0.0604, 0.8343, 0.7318], ["N", 0.9013, 0.7714, 0.679], ["O", 0.7521, 0.668, 0.7711], ["Si", 0.4955, 0.3427, 0.951], ["Al", 0.7431, 0.0053, 0.9393], ["O", 0.245, 0.8839, 0.9628], ["O", 0.2186, 0.4987, 0.6743], ["O", 0.1614, 0.8774, 0.8718], ["O", 0.7248, 0.5252, 0.7201], ["Al", 0.0893, 0.7589, 0.8415], ["O", 0.5146, 0.0514, 0.7683], ["N", 0.7434, 0.9805, 0.7925], ["O", 0.8719, 0.4144, 0.9675], ["O", 0.6882, 0.8688, 0.6333], ["Si", 0.1901, 0.5428, 0.862], ["O", 0.292, 0.0208, 0.814], ["O", 0.2285, 0.8277, 0.7698], ["Si", 0.7527, 0.0326, 0.879], ["Si", 0.6054, 0.8478, 0.8072], ["Al", 0.5904, 0.3473, 0.7107], ["O", 0.0438, 0.4706, 0.6345], ["Si", 0.5218, 0.3472, 0.6454], ["Si", 0.2834, 0.4415, 0.9461], ["O", 0.1671, 0.5554, 0.7357], ["O", 0.8574, 0.7012, 0.9601], ["Si", 0.9657, 0.8072, 0.6461], ["Al", 0.0682, 0.4831, 0.7037], ["N", 0.8906, 0.0115, 0.8746], ["Al", 0.3205, 0.6873, 0.8175], ["O", 0.3416, 0.3717, 0.6925], ["Si", 0.3653, 0.38, 0.726], ["O", 0.1687, 0.0198, 0.6825], ["N", 0.4729, 0.4655, 0.636], ["N", 0.1936, 0.1531, 0.8785], ["O", 0.7628, 0.1329, 0.74], ["Al", 0.9027, 0.137, 0.8046], ["O", 0.0155, 0.8157, 0.8119], ["N", 0.7337, 0.1065, 0.9107], ["O", 0.9727, 0.1317, 0.7698], ["O", 0.6548, 0.4211, 0.9627], ["O", 0.3569, 0.9585, 0.6707], ["Si", 0.635, 0.172, 0.7503], ["O", 0.1794, 0.3342, 0.6336], ["O", 0.618, 0.6896, 0.6905], ["O", 0.1603, 0.0455, 0.7667], ["N", 0.2178, 0.3175, 0.7466], ["O", 0.0148, 0.1217, 0.6623], ["O", 0.1595, 0.3091, 0.962], ["O", 0.7533, 0.5347, 0.9117], ["N", 0.2694, 0.589, 0.9537], ["O", 0.2975, 0.4186, 0.913], ["Al", 0.0169, 0.2882, 0.6504], ["O", 0.247, 0.591, 0.785], ["N", 0.7155, 0.3311, 0.7654], ["Si", 0.5552, 0.0156, 0.9016], ["O", 0.5311, 0.9898, 0.6331], ["O", 0.9345, 0.928, 0.6305], ["N", 0.4043, 0.1756, 0.9622], ["N", 0.1598, 0.6422, 0.8361], ["N", 0.3149, 0.7209, 0.6381], ["O", 0.461, 0.8694, 0.8139], ["O", 0.7469, 0.3573, 0.8656], ["Al", 0.828, 0.8451, 0.8931], ["Si", 0.2039, 0.9268, 0.7484], ["Si", 0.7529, 0.3229, 0.8006], ["N", 0.6801, 0.0013, 0.9742], ["O", 0.5307, 0.109, 0.877], ["Si", 0.6154, 0.5093, 0.8955], ["O", 0.0474, 0.1144, 0.8221], ["O", 0.4587, 0.9902, 0.9291], ["O", 0.1435, 0.8904, 0.6359], ["Si", 0.6404, 0.842, 0.6982], ["N", 0.0278, 0.6287, 0.9322], ["O", 0.6028, 0.4166, 0.6766], ["Al", 0.6101, 0.6804, 0.758], ["O", 0.7917, 0.8761, 0.9312], ["O", 0.4575, 0.3117, 0.7337], ["N", 0.9997, 0.0528, 0.7214], ["O", 0.7582, 0.132, 0.8527], ["Si", 0.1706, 0.5945, 0.6554], ["O", 0.5269, 0.7142, 0.7858], ["N", 0.1853, 0.6128, 0.8935], ["Al", 0.1413, 0.6476, 0.7651], ["Al", 0.8761, 0.661, 0.7929], ["Al", 0.536, 0.7266, 0.8659], ["Si", 0.8333, 0.5013, 0.8488], ["Si", 0.2638, 0.0264, 0.657], ["O", 0.4407, 0.5453, 0.7413], ["O", 0.863, 0.149, 0.6314], ["O", 0.6389, 0.7922, 0.836], ["Si", 0.3409, 0.0201, 0.9441], ["O", 0.8977, 0.4291, 0.7194], ["O", 0.4998, 0.4345, 0.8705], ["O", 0.3647, 0.6139, 0.85], ["O", 0.6772, 0.8452, 0.7346], ["O", 0.655, 0.6784, 0.8881], ["Al", 0.7946, 0.0038, 0.7554], ["N", 0.3688, 0.1776, 0.6396], ["O", 0.0142, 0.9848, 0.9634], ["Si", 0.4378, 0.8724, 0.6559], ["N", 0.5772, 0.889, 0.8843], ["O", 0.8792, 0.2842, 0.8038], ["O", 0.332, 0.0025, 0.7271], ["Al", 0.3439, 0.3185, 0.8909], ["Si", 0.8335, 0.9932, 0.6472], ["Al", 0.0367, 0.7073, 0.8971], ["O", 0.0921, 0.6237, 0.6808], ["Si", 0.0995, 0.1466, 0.75], ["Al", 0.3209, 0.426, 0.6589], ["N", 0.5043, 0.8718, 0.6898]]}, "structure_after_r2scan": {"lattice_angstrom": [[9.567, 5.524, 0.0], [-9.567, 5.524, 0.0], [0.0, 0.0, 47.152]], "sites_fractional": [["Ga", 0.0003, 0.496, 0.5955], ["Ga", 0.164, 0.8366, 0.5944], ["Ga", 0.9956, 0.9945, 0.5919], ["Ga", 0.1714, 0.3343, 0.5943], ["Ga", 0.3327, 0.6762, 0.5979], ["Ga", 0.3386, 0.1688, 0.5979], ["Ga", 0.4947, 0.4985, 0.5971], ["Ga", 0.6673, 0.8329, 0.5953], ["Ga", 0.5044, 0.9987, 0.5955], ["Ga", 0.664, 0.332, 0.5927], ["Ga", 0.8345, 0.6604, 0.5921], ["Ga", 0.8325, 0.1631, 0.5925], ["N", 0.1632, 0.6683, 0.5827], ["N", 0.3353, 1.0, 0.5829], ["N", 0.1681, 0.1632, 0.5827], ["N", 0.3324, 0.5079, 0.5824], ["N", 0.4999, 0.8306, 0.5814], ["N", 0.4956, 0.3328, 0.5805], ["N", 0.666, 0.6638, 0.5825], ["N", 0.8321, 0.9976, 0.5795], ["N", 0.6669, 0.1651, 0.5811], ["N", 0.8356, 0.4938, 0.5803], ["N", 0.0007, 0.8327, 0.5792], ["N", 0.0016, 0.3311, 0.5811], ["Ga", 0.1665, 0.6668, 0.5406], ["Ga", 0.334, 0.0008, 0.5408], ["Ga", 0.168, 0.1665, 0.5405], ["Ga", 0.3341, 0.5023, 0.5408], ["Ga", 0.4995, 0.8323, 0.5404], ["Ga", 0.4985, 0.3333, 0.54], ["Ga", 0.6656, 0.666, 0.5406], ["Ga", 0.8326, 0.9992, 0.539], ["Ga", 0.6662, 0.1662, 0.5397], ["Ga", 0.8341, 0.4988, 0.5394], ["Ga", 0.0006, 0.8333, 0.5388], ["Ga", 0.0005, 0.3334, 0.5399], ["N", 0.0, 0.5, 0.5264], ["N", 0.1667, 0.8333, 0.5264], ["N", 0.0, 0.0, 0.5264], ["N", 0.1667, 0.3333, 0.5264], ["N", 0.3333, 0.6667, 0.5264], ["N", 0.3333, 0.1667, 0.5264], ["N", 0.5, 0.5, 0.5264], ["N", 0.6667, 0.8333, 0.5264], ["N", 0.5, 0.0, 0.5264], ["N", 0.6667, 0.3333, 0.5264], ["N", 0.8333, 0.6667, 0.5264], ["N", 0.8333, 0.1667, 0.5264], ["Ga", 0.0, 0.5, 0.4849], ["Ga", 0.1667, 0.8333, 0.4849], ["Ga", 0.0, 0.0, 0.4849], ["Ga", 0.1667, 0.3333, 0.4849], ["Ga", 0.3333, 0.6667, 0.4849], ["Ga", 0.3333, 0.1667, 0.4849], ["Ga", 0.5, 0.5, 0.4849], ["Ga", 0.6667, 0.8333, 0.4849], ["Ga", 0.5, 0.0, 0.4849], ["Ga", 0.6667, 0.3333, 0.4849], ["Ga", 0.8333, 0.6667, 0.4849], ["Ga", 0.8333, 0.1667, 0.4849], ["N", 0.1667, 0.6667, 0.4713], ["N", 0.3333, 1.0, 0.4713], ["N", 0.1667, 0.1667, 0.4713], ["N", 0.3333, 0.5, 0.4713], ["N", 0.5, 0.8333, 0.4713], ["N", 0.5, 0.3333, 0.4713], ["N", 0.6667, 0.6667, 0.4713], ["N", 0.8333, 1.0, 0.4713], ["N", 0.6667, 0.1667, 0.4713], ["N", 0.8333, 0.5, 0.4713], ["N", 0.0, 0.8333, 0.4713], ["N", 1.0, 0.3333, 0.4713], ["Ga", 0.1667, 0.6667, 0.4298], ["Ga", 0.3333, 1.0, 0.4298], ["Ga", 0.1667, 0.1667, 0.4298], ["Ga", 0.3333, 0.5, 0.4298], ["Ga", 0.5, 0.8333, 0.4298], ["Ga", 0.5, 0.3333, 0.4298], ["Ga", 0.6667, 0.6667, 0.4298], ["Ga", 0.8333, 1.0, 0.4298], ["Ga", 0.6667, 0.1667, 0.4298], ["Ga", 0.8333, 0.5, 0.4298], ["Ga", 0.0, 0.8333, 0.4298], ["Ga", 1.0, 0.3333, 0.4298], ["N", 0.0, 0.5, 0.4162], ["N", 0.1667, 0.8333, 0.4162], ["N", 0.0, 0.0, 0.4162], ["N", 0.1667, 0.3333, 0.4162], ["N", 0.3333, 0.6667, 0.4162], ["N", 0.3333, 0.1667, 0.4162], ["N", 0.5, 0.5, 0.4162], ["N", 0.6667, 0.8333, 0.4162], ["N", 0.5, 0.0, 0.4162], ["N", 0.6667, 0.3333, 0.4162], ["N", 0.8333, 0.6667, 0.4162], ["N", 0.8333, 0.1667, 0.4162], ["Ga", 0.0, 0.5, 0.3747], ["Ga", 0.1667, 0.8333, 0.3747], ["Ga", 0.0, 0.0, 0.3747], ["Ga", 0.1667, 0.3333, 0.3747], ["Ga", 0.3333, 0.6667, 0.3747], ["Ga", 0.3333, 0.1667, 0.3747], ["Ga", 0.5, 0.5, 0.3747], ["Ga", 0.6667, 0.8333, 0.3747], ["Ga", 0.5, 0.0, 0.3747], ["Ga", 0.6667, 0.3333, 0.3747], ["Ga", 0.8333, 0.6667, 0.3747], ["Ga", 0.8333, 0.1667, 0.3747], ["N", 0.1667, 0.6667, 0.3611], ["N", 0.3333, 1.0, 0.3611], ["N", 0.1667, 0.1667, 0.3611], ["N", 0.3333, 0.5, 0.3611], ["N", 0.5, 0.8333, 0.3611], ["N", 0.5, 0.3333, 0.3611], ["N", 0.6667, 0.6667, 0.3611], ["N", 0.8333, 1.0, 0.3611], ["N", 0.6667, 0.1667, 0.3611], ["N", 0.8333, 0.5, 0.3611], ["N", 0.0, 0.8333, 0.3611], ["N", 1.0, 0.3333, 0.3611], ["H", 0.3333, 1.0, 0.3395], ["H", 0.1667, 0.1667, 0.3395], ["H", 0.3333, 0.5, 0.3395], ["H", 0.5, 0.8333, 0.3395], ["H", 0.6667, 0.6667, 0.3395], ["H", 0.6667, 0.1667, 0.3395], ["H", 0.8333, 0.5, 0.3395], ["H", 0.0, 0.8333, 0.3395], ["H", 1.0, 0.3333, 0.3395], ["Ga", 0.9866, 0.49, 0.9988], ["Ga", 0.1773, 0.8392, 0.0001], ["Ga", 0.0069, 0.0021, 0.0023], ["Ga", 0.1605, 0.3243, 0.0011], ["Ga", 0.3149, 0.6516, 0.9946], ["Ga", 0.3443, 0.1664, 0.0008], ["Ga", 0.4946, 0.5017, 0.0022], ["Ga", 0.6668, 0.8525, 0.0004], ["Ga", 0.5169, 0.0018, 0.9999], ["Ga", 0.6766, 0.3489, 0.9998], ["Ga", 0.8379, 0.6772, 0.001], ["Ga", 0.8207, 0.1544, 0.0001], ["N", 0.1586, 0.6605, 0.0112], ["N", 0.3458, 0.0018, 0.0145], ["N", 0.1753, 0.1656, 0.0141], ["N", 0.3265, 0.4983, 0.0134], ["N", 0.4843, 0.8198, 0.0128], ["N", 0.504, 0.3405, 0.0144], ["N", 0.6655, 0.6759, 0.0108], ["N", 0.8422, 0.0013, 0.0161], ["N", 0.6683, 0.1791, 0.0141], ["N", 0.8338, 0.5122, 0.0153], ["N", 0.0086, 0.836, 0.0141], ["N", 0.9927, 0.3251, 0.0128], ["Ga", 0.166, 0.6655, 0.0536], ["Ga", 0.3354, 0.0004, 0.0552], ["Ga", 0.1682, 0.1667, 0.0552], ["Ga", 0.332, 0.5009, 0.0548], ["Ga", 0.4961, 0.8305, 0.0544], ["Ga", 0.5007, 0.3337, 0.0553], ["Ga", 0.6669, 0.6685, 0.0544], ["Ga", 0.8348, 0.0006, 0.0562], ["Ga", 0.6665, 0.1686, 0.0552], ["Ga", 0.8334, 0.5012, 0.0556], ["Ga", 0.0016, 0.8335, 0.0553], ["Ga", 0.9983, 0.3319, 0.0545], ["N", 0.0, 0.5, 0.0687], ["N", 0.1667, 0.8333, 0.0687], ["N", 0.0, 0.0, 0.0687], ["N", 0.1667, 0.3333, 0.0687], ["N", 0.3333, 0.6667, 0.0687], ["N", 0.3333, 0.1667, 0.0687], ["N", 0.5, 0.5, 0.0687], ["N", 0.6667, 0.8333, 0.0687], ["N", 0.5, 0.0, 0.0687], ["N", 0.6667, 0.3333, 0.0687], ["N", 0.8333, 0.6667, 0.0687], ["N", 0.8333, 0.1667, 0.0687], ["Ga", 0.0, 0.5, 0.1102], ["Ga", 0.1667, 0.8333, 0.1102], ["Ga", 0.0, 0.0, 0.1102], ["Ga", 0.1667, 0.3333, 0.1102], ["Ga", 0.3333, 0.6667, 0.1102], ["Ga", 0.3333, 0.1667, 0.1102], ["Ga", 0.5, 0.5, 0.1102], ["Ga", 0.6667, 0.8333, 0.1102], ["Ga", 0.5, 0.0, 0.1102], ["Ga", 0.6667, 0.3333, 0.1102], ["Ga", 0.8333, 0.6667, 0.1102], ["Ga", 0.8333, 0.1667, 0.1102], ["N", 0.1667, 0.6667, 0.1237], ["N", 0.3333, 1.0, 0.1237], ["N", 0.1667, 0.1667, 0.1237], ["N", 0.3333, 0.5, 0.1237], ["N", 0.5, 0.8333, 0.1237], ["N", 0.5, 0.3333, 0.1237], ["N", 0.6667, 0.6667, 0.1237], ["N", 0.8333, 1.0, 0.1237], ["N", 0.6667, 0.1667, 0.1237], ["N", 0.8333, 0.5, 0.1237], ["N", 0.0, 0.8333, 0.1237], ["N", 1.0, 0.3333, 0.1237], ["Ga", 0.1667, 0.6667, 0.1652], ["Ga", 0.3333, 1.0, 0.1652], ["Ga", 0.1667, 0.1667, 0.1652], ["Ga", 0.3333, 0.5, 0.1652], ["Ga", 0.5, 0.8333, 0.1652], ["Ga", 0.5, 0.3333, 0.1652], ["Ga", 0.6667, 0.6667, 0.1652], ["Ga", 0.8333, 1.0, 0.1652], ["Ga", 0.6667, 0.1667, 0.1652], ["Ga", 0.8333, 0.5, 0.1652], ["Ga", 0.0, 0.8333, 0.1652], ["Ga", 1.0, 0.3333, 0.1652], ["N", 0.0, 0.5, 0.1788], ["N", 0.1667, 0.8333, 0.1788], ["N", 0.0, 0.0, 0.1788], ["N", 0.1667, 0.3333, 0.1788], ["N", 0.3333, 0.6667, 0.1788], ["N", 0.3333, 0.1667, 0.1788], ["N", 0.5, 0.5, 0.1788], ["N", 0.6667, 0.8333, 0.1788], ["N", 0.5, 0.0, 0.1788], ["N", 0.6667, 0.3333, 0.1788], ["N", 0.8333, 0.6667, 0.1788], ["N", 0.8333, 0.1667, 0.1788], ["Ga", 0.0, 0.5, 0.2203], ["Ga", 0.1667, 0.8333, 0.2203], ["Ga", 0.0, 0.0, 0.2203], ["Ga", 0.1667, 0.3333, 0.2203], ["Ga", 0.3333, 0.6667, 0.2203], ["Ga", 0.3333, 0.1667, 0.2203], ["Ga", 0.5, 0.5, 0.2203], ["Ga", 0.6667, 0.8333, 0.2203], ["Ga", 0.5, 0.0, 0.2203], ["Ga", 0.6667, 0.3333, 0.2203], ["Ga", 0.8333, 0.6667, 0.2203], ["Ga", 0.8333, 0.1667, 0.2203], ["N", 0.1667, 0.6667, 0.2339], ["N", 0.3333, 1.0, 0.2339], ["N", 0.1667, 0.1667, 0.2339], ["N", 0.3333, 0.5, 0.2339], ["N", 0.5, 0.8333, 0.2339], ["N", 0.5, 0.3333, 0.2339], ["N", 0.6667, 0.6667, 0.2339], ["N", 0.8333, 1.0, 0.2339], ["N", 0.6667, 0.1667, 0.2339], ["N", 0.8333, 0.5, 0.2339], ["N", 0.0, 0.8333, 0.2339], ["N", 1.0, 0.3333, 0.2339], ["H", 0.3333, 1.0, 0.2555], ["H", 0.1667, 0.1667, 0.2555], ["H", 0.3333, 0.5, 0.2555], ["H", 0.5, 0.8333, 0.2555], ["H", 0.6667, 0.6667, 0.2555], ["H", 0.6667, 0.1667, 0.2555], ["H", 0.8333, 0.5, 0.2555], ["H", 0.0, 0.8333, 0.2555], ["H", 1.0, 0.3333, 0.2555], ["N", 0.9788, 0.8599, 0.9092], ["N", 0.7842, 0.9796, 0.6834], ["Al", 0.85, 0.5312, 0.9439], ["N", 0.9601, 0.2773, 0.6906], ["Si", 0.9164, 0.8552, 0.9434], ["Al", 0.0223, 0.9048, 0.7028], ["O", 0.1163, 0.3574, 0.8572], ["O", 0.6495, 0.3437, 0.6303], ["N", 0.5972, 0.1927, 0.8185], ["O", 0.2536, 0.0358, 0.9179], ["Al", 0.7245, 0.6149, 0.6879], ["Al", 0.0587, 0.17, 0.8588], ["Al", 0.8027, 0.2486, 0.7093], ["O", 0.8971, 0.6641, 0.628], ["O", 0.4371, 0.4489, 0.9617], ["Al", 0.8233, 0.4902, 0.7447], ["O", 0.9619, 0.5995, 0.7674], ["Si", 0.1675, 0.6024, 0.926], ["Si", 0.6381, 0.1913, 0.8526], ["Al", 0.127, 0.0006, 0.8069], ["N", 0.9166, 0.642, 0.863], ["Si", 0.1459, 0.9908, 0.892], ["O", 0.5059, 0.3611, 0.9165], ["Al", 0.2669, 0.4971, 0.7565], ["Al", 0.451, 0.9995, 0.7044], ["Al", 0.4481, 0.0277, 0.8034], ["N", 0.8014, 0.4845, 0.8134], ["Si", 0.9471, 0.1127, 0.6938], ["N", 0.6071, 0.186, 0.7122], ["O", 0.0559, 0.8293, 0.7314], ["N", 0.8986, 0.7689, 0.6787], ["O", 0.7489, 0.6614, 0.7708], ["Si", 0.4986, 0.3416, 0.9508], ["Al", 0.7309, 0.0021, 0.9389], ["O", 0.237, 0.8837, 0.9632], ["O", 0.2113, 0.492, 0.674], ["O", 0.1466, 0.8645, 0.8731], ["O", 0.7215, 0.522, 0.7199], ["Al", 0.0817, 0.7484, 0.8421], ["O", 0.5122, 0.0448, 0.7677], ["N", 0.7393, 0.9748, 0.7924], ["O", 0.8876, 0.4245, 0.9662], ["O", 0.6878, 0.8686, 0.6334], ["Si", 0.1912, 0.5313, 0.8613], ["O", 0.287, 0.0123, 0.8136], ["O", 0.2243, 0.8221, 0.7692], ["Si", 0.7486, 0.0365, 0.879], ["Si", 0.6009, 0.8414, 0.8069], ["Al", 0.5867, 0.344, 0.7105], ["O", 0.0415, 0.4697, 0.6342], ["Si", 0.5195, 0.3456, 0.6454], ["Si", 0.2822, 0.4373, 0.9459], ["O", 0.166, 0.5511, 0.7353], ["O", 0.8609, 0.7024, 0.9599], ["Si", 0.9638, 0.8052, 0.6461], ["Al", 0.0654, 0.48, 0.7036], ["N", 0.8861, 0.0149, 0.875], ["Al", 0.3141, 0.6814, 0.8173], ["O", 0.3361, 0.3673, 0.6926], ["Si", 0.3613, 0.3752, 0.7261], ["O", 0.1662, 0.0164, 0.6819], ["N", 0.4698, 0.4635, 0.6361], ["N", 0.1924, 0.1464, 0.8768], ["O", 0.7591, 0.1285, 0.7394], ["Al", 0.8996, 0.1306, 0.804], ["O", 0.0114, 0.8081, 0.812], ["N", 0.7223, 0.105, 0.9107], ["O", 0.9678, 0.1253, 0.7692], ["O", 0.6582, 0.4178, 0.9629], ["O", 0.3542, 0.9554, 0.6706], ["Si", 0.631, 0.1672, 0.7497], ["O", 0.1772, 0.3312, 0.6335], ["O", 0.615, 0.6868, 0.6903], ["O", 0.1554, 0.0389, 0.7664], ["N", 0.2151, 0.3136, 0.747], ["O", 0.0104, 0.1181, 0.6623], ["O", 0.1603, 0.3073, 0.9627], ["O", 0.76, 0.5457, 0.9116], ["N", 0.2683, 0.5861, 0.9536], ["O", 0.2971, 0.3985, 0.9142], ["Al", 0.0161, 0.2865, 0.6507], ["O", 0.2399, 0.5848, 0.785], ["N", 0.7101, 0.326, 0.7648], ["Si", 0.5451, 0.0096, 0.9009], ["O", 0.5279, 0.9873, 0.6332], ["O", 0.9334, 0.9262, 0.6303], ["N", 0.4051, 0.1739, 0.962], ["N", 0.1566, 0.6359, 0.8377], ["N", 0.3126, 0.718, 0.6382], ["O", 0.4562, 0.8631, 0.8134], ["O", 0.7292, 0.3529, 0.8655], ["Al", 0.8148, 0.847, 0.8931], ["Si", 0.1991, 0.9216, 0.748], ["Si", 0.747, 0.3153, 0.7999], ["N", 0.677, 0.0013, 0.9744], ["O", 0.5168, 0.1007, 0.8763], ["Si", 0.6155, 0.5096, 0.8956], ["O", 0.0416, 0.1041, 0.8214], ["O", 0.4458, 0.9799, 0.9283], ["O", 0.1424, 0.8886, 0.6355], ["Si", 0.6375, 0.8392, 0.6982], ["N", 0.0315, 0.629, 0.928], ["O", 0.599, 0.4142, 0.6766], ["Al", 0.6078, 0.6758, 0.7578], ["O", 0.7784, 0.871, 0.9317], ["O", 0.4529, 0.3059, 0.7334], ["N", 0.0012, 0.051, 0.7207], ["O", 0.7492, 0.1333, 0.853], ["Si", 0.1672, 0.5917, 0.6553], ["O", 0.5237, 0.7089, 0.7853], ["N", 0.2127, 0.5846, 0.8947], ["Al", 0.1376, 0.6421, 0.7646], ["Al", 0.8733, 0.6551, 0.7927], ["Al", 0.5283, 0.7223, 0.8653], ["Si", 0.8185, 0.494, 0.8479], ["Si", 0.2623, 0.0237, 0.6566], ["O", 0.4385, 0.5407, 0.7412], ["O", 0.8622, 0.1484, 0.6313], ["O", 0.6352, 0.7883, 0.8359], ["Si", 0.3343, 0.0167, 0.9439], ["O", 0.8953, 0.4268, 0.7193], ["O", 0.5007, 0.4308, 0.8705], ["O", 0.3637, 0.6059, 0.8476], ["O", 0.6748, 0.8415, 0.7345], ["O", 0.6478, 0.6757, 0.8883], ["Al", 0.7883, 0.9996, 0.7555], ["N", 0.3676, 0.175, 0.6393], ["O", 0.0018, 0.9853, 0.9635], ["Si", 0.4352, 0.8694, 0.6561], ["N", 0.5739, 0.8859, 0.8843], ["O", 0.8722, 0.2755, 0.8031], ["O", 0.3275, 0.9989, 0.7269], ["Al", 0.3441, 0.3098, 0.89], ["Si", 0.833, 0.9925, 0.6474], ["Al", 0.9986, 0.706, 0.8971], ["O", 0.0891, 0.6208, 0.6807], ["Si", 0.0962, 0.142, 0.7498], ["Al", 0.3177, 0.4229, 0.659], ["N", 0.5008, 0.8684, 0.69]]}, "definitions": "The barrier for holes is the channel's valence edge less the insulator's, and that for electrons is the insulator's conduction edge less the channel's. By our own rule, the glass's valence edge passes over one filled level for every 20 anions, which in oxides usually puts it 0.2 to 0.7 eV under the highest, and with nitrogen can put it further. Its conduction edge passes over up to as many empty levels that are spread over fewer than ten atoms.", "run_times": ["r²SCAN and HSE06 on the channel's crystal (4 atoms): 11 s on 16 vCPUs (Intel Xeon).", "melt, quench and vibrations of the glass with PET-MAD, 6 runs (126 atoms): 1,967 to 2,327 s each on 4 vCPUs (Intel Xeon).", "r²SCAN relaxation of the glass in the DFT code, 6 runs (126 atoms): 115 to 253 s each on 16 vCPUs (AMD EPYC, Intel Xeon).", "levels of the glass in the DFT code, once with HSE06 and twice with dielectric-dependent PBE0, 6 runs (126 atoms): 173 to 290 s each on 16 vCPUs (AMD EPYC, Intel Xeon).", "melt and quench of the insulator on the channel with PET-MAD, 10 runs (307 atoms): 826 to 2,222 s each on 16 vCPUs (AMD EPYC, Intel Xeon).", "r²SCAN relaxation of the stack in the DFT code, 10 runs (397 atoms): 378 to 1,148 s each on 16 vCPUs (Intel Xeon)."]}